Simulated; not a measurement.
{"formula": "LiScTeSe", "space_group": "P3m1", "property": "refractive index and optical absorption", "method": {"name": "r²SCAN+rVV10 by independent particles, moved to HSE06's gap, without excitons, local fields, phonons or spin–orbit coupling", "program": "dft", "known_error": "In our tests on 54 crystals with direct gaps over 1.2 eV, it missed the refractive index measured below the gap by 3% on average, while Abbe numbers were about a quarter too high, and absorption near the edge was often only half the measured."}, "notes": ["If p, d or f levels of Te form a band edge, spin–orbit coupling mixes them, which can shrink the spread between polarisations.", "The onsets share the error of HSE06's gap. In our tests on 150 semiconductors to which it gave 1 to 4 eV, HSE06 missed the measured gap by 0.3 eV on average, and was up to about 1 eV too narrow in ionic ones.", "The remaining notes are on the crystal's structure and ground state.", "The gap in r²SCAN+rVV10 is typically 20 to 30% too narrow, by our tests.", "With spin–orbit coupling a gap in r²SCAN+rVV10 is usually too narrow, so it needn't be nearer the real one than the gap without."], "caution": "Some of these results are doubtful; see the notes after them.", "structure": {"cell": {"a": 4.064, "c": 7.052}, "sites": [["Li", "1a", 0, 0, 0], ["Sc", "1b", "1/3", "2/3", 0.4614], ["Te", "1c", "2/3", "1/3", 0.2041], ["Se", "1a", 0, 0, 0.648]], "relaxed_in": "r²SCAN+rVV10", "starting_structure": "a calculated one, made by putting other elements into a structure from the Materials Project or the Crystallography Open Database and relaxing it with the learned potential PET-OMat"}, "values": {"refractive_index_at_long_wavelengths": 2.62, "electronic_permittivity": 6.84, "refractive_index_at_589_nm": 3.0, "refractive_index_at_589_nm_by_polarisation": {"across c": 3.17, "along c": 2.6}, "birefringence_at_long_wavelengths": 0.284, "birefringence_at_589_nm": 0.571, "abbe_number": null, "onset_of_direct_absorption_at_1_per_μm_eV": 2.36, "onset_above_band_gap_eV": 0.55, "onset_of_direct_absorption_at_10_per_μm_eV": 2.46, "direct_absorption_at_589_nm_per_μm": 0, "efficiency_of_an_ideal_solar_cell_0.5_μm_thick_by_direct_absorption_percent": 10.9}, "ground_state": {"method": "r²SCAN+rVV10", "program": "dft", "energy_above_hull_meV_per_atom": 63, "magnetic_order": "none"}, "notes_on_the_results": {"notes": ["Every transition is moved up by 0.65 eV, which makes the least direct gap 2.36 eV, as in HSE06. The band gap in HSE06 is 1.82 eV, and without phonons nothing is absorbed between the two.", "The transition across r²SCAN+rVV10's least direct gap, at Γ, is allowed: its Kane energy 2|p|²/m is 1.81 eV, as a mean over polarisations (2.7 across c and 0.00 along c). Several states lie at each end, and the Kane energy is summed over those at one end.", "Some polarisation reaches 1 per μm at 2.36 eV, and at 2.93 eV all of them do, a spread of 0.56 eV. By axis, it is first reached at 2.36 eV across c and 2.93 eV along c.", "Up to 9 eV, the mean ε₂, smoothed by 0.1 eV, has peaks of 7.3 at 3.4 eV, 9.4 at 4.7 eV and 7.7 at 7.3 eV.", "The mean index rises by 0.4140 from 656 to 486 nm, for an Abbe number of 4.8, which doesn't count, since the crystal absorbs at or near those wavelengths.", "Sunlight (AM1.5G) offers 19.2 mA/cm² above the band gap of 1.82 eV, of which a film 500 nm thick on a mirror, with no reflection at its front, absorbs 7.9 by direct transitions. With only the radiative loss of a perfect absorber with that gap, a film's efficiency would be 10.9%. With so indirect a gap a real film also absorbs with a phonon's help, as silicon does, and could be far more efficient.", "Spin–orbit coupling, which is left out, narrows the least direct gap by 0.30 eV, and may move the onsets by as much. The absorption at 589 nm could then be much stronger."]}, "run_times": {"this_property": ["HSE06 single point with band energies (4 atoms, 196 k-points, bands at 2 k-points): 23 s on 16 vCPUs (Intel Xeon).", "r²SCAN+rVV10 single point with independent-particle optics (4 atoms, 196 k-points, 48 bands, k·p interpolation between the k-points): 29 s on 4 vCPUs (Intel Xeon).", "r²SCAN+rVV10 single point with independent-particle optics (4 atoms, 196 k-points, 1 k-point for the optics, 13 empty bands): 21 s on 4 vCPUs (Intel Xeon).", "Together these used 9.5 vCPU-minutes."]}}